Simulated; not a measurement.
{"formula": "K2SbF6", "space_group": "P4_2/mnm", "property": "relaxed structure and formation energy", "method": {"name": "r²SCAN", "program": "dft", "known_error": "On oxides and halides in our tests, it missed measured formation enthalpies by 0.07 eV per atom and volumes by 1% on average. Its competing phases and elements may have used any of our builds. Put on one zero, their energies agreed within 0.13 meV per atom in nine of ten, but about one magnetic run in fifty ended in another state."}, "notes": ["A learned potential took the relaxation's first steps, and DFT finished it. No distortion of lower symmetry was looked for, except any that an order of spins or orbitals brings, so the crystal may be unstable against one.", "The values with spin–orbit coupling rest on a further run, with no atom moved and the spins started along c. All the others leave it out.", "The hull is built from a list of measured and predicted phases of these elements, in the same method. Most of those were relaxed by a learned potential and then loosely by DFT, which in a few left the potential's cell as it was.", "A label such as F1 counts that element's sites, in the structure's order.", "The formation energy is relative to bcc K, rhombohedral Sb and F₂ molecules.", "Our list of phases has no other structure of this formula, so none was compared.", "Its gap is called direct or indirect in the zone of the magnetic cell, which is twice as large as the crystal's primitive cell and folds its bands.", "r²SCAN can choose the wrong magnetic order, or give one to a crystal that really has none."], "caution": "Some of these results are doubtful; see the notes after them.", "structure": {"cell": {"a": 5.586, "c": 11.382}, "sites": [["K", "4e", 0, 0, 0.3365], ["Sb", "2a", 0, 0, 0], ["F", "4f", 0.2582, 0.2582, 0], ["F", "8j", 0.3253, 0.3253, 0.3676]], "relaxed_in": "r²SCAN", "before_relaxation": {"source": "a guess, made by putting other elements into a known structure and scaling its cell", "space_group": "P4_2/mnm", "cell": {"a": 5.555, "c": 11.333}, "sites": [["K", "4e", 0, 0, 0.3358], ["Sb", "2a", 0, 0, 0], ["F", "4f", 0.2669, 0.2669, 0], ["F", "8j", 0.3212, 0.3212, 0.3623]]}}, "values": {"formation_energy_eV_per_atom": -2.704, "energy_above_hull_meV_per_atom": 113, "cohesive_energy_eV_per_atom": 3.76, "band_gap_eV": 0.59, "gap_is_direct": false, "least_direct_gap_eV": 0.64, "density_g_per_cm3": 2.94, "volume_Å3_per_atom": 19.73, "magnetic_order": "antiferromagnetic", "kind_of_order_is_decided_in_this_method": false, "net_moment_μB_per_formula_unit": 0.0, "formation_energy_with_spin_orbit_eV_per_atom": -2.698, "band_gap_with_spin_orbit_eV": 0.59, "dimensions_of_bonding": 3, "is_polar": false, "nearest_neighbours_Å": {"Sb–F": 2.04, "K–F": 2.59}, "neighbours": {"K": "6 F (2 at 2.59, 2 at 2.67 and 2 at 2.70 Å) [KF₆ octahedron, angles 61 to 104°]", "Sb": "6 F at 2.04 Å [SbF₆ octahedron, angles 85 to 95°]", "F1": "1 Sb at 2.04 Å and 2 K at 2.67 Å", "F2": "1 Sb at 2.04 Å and 2 K at 2.59 and 2.70 Å"}, "shortest_distances_of_other_pairs_Å": {"K–K": 3.72, "K–Sb": 3.83}, "lowest_mixture_of_other_formulas": [{"formula": "K2SbF5", "space_group": "Cmcm", "share_of_atoms": 0.444, "formation_energy_eV_per_atom": -2.828, "structure_is_from": "the Materials Project"}, {"formula": "KSbF6", "space_group": "R-3", "share_of_atoms": 0.444, "formation_energy_eV_per_atom": -2.777, "structure_is_by_analogy": true}, {"formula": "KF", "space_group": "Fm-3m", "share_of_atoms": 0.111, "formation_energy_eV_per_atom": -2.929, "structure_is_from": "the Materials Project"}], "energy_above_that_mixture_meV_per_atom": 113}, "notes_on_the_results": {"notes": ["The magnetic order is undecided, since the lowest states are too close to rank with confidence.", "The gap depends on the order: in r²SCAN and on the same k-points, another state, with a net moment of 1.0 μB per formula unit, has a gap that is 0.26 eV narrower.", "Where a spin is spread over several atoms, as here, the gap in r²SCAN was typically about half of HSE06's in our tests.", "By the formula's charges, its Sb has a partly filled s shell, so in the real crystal those ions may split into two valences, and have no moments. In our tests the lowest forms of BaBiO₃, SrBiO₃ and BiO₂ had two Bi sites and no moments."]}, "run_times": {"relaxation_and_ground_state": ["The learned potential PET-MAD, first guess at the structure, which DFT may not use (18 atoms): 9 s on 4 vCPUs (Intel Xeon).", "r²SCAN single point, 5 runs (18 atoms): from 7 s (75 k-points, light settings) to 20 s (100 k-points, spin-polarised) on 4 vCPUs (Intel Xeon), summing to 68 s.", "r²SCAN single point, 6 runs (spin-polarised): from 12 s (18 atoms, 128 k-points) to 36 s (36 atoms, 64 k-points) on 16 vCPUs, summing to 2.3 min.", "r²SCAN relaxation (18 atoms, 64 k-points, spin-polarised, 4 steps): 17 s on 16 vCPUs (Intel Xeon).", "r²SCAN single point with band energies, 3 runs (36 atoms, spin-polarised): from 30 s (36 k-points, bands at 13 k-points) to 1.7 min (64 k-points, bands at 67 k-points) on 16 vCPUs (Intel Xeon), summing to 3.4 min.", "r²SCAN+SOC single point with band energies (36 atoms, 36 k-points, bands at 13 k-points): 94 s on 16 vCPUs (Intel Xeon).", "Together these used 2.1 vCPU-hours."]}}